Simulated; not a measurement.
{"formula": "CuAuGa2O4", "space_group": "P-6m2", "property": "point defect", "of": {"defect": "Cu vacancy"}, "method": {"name": "r²SCAN supercell at one k-point, searched from several starting structures in PBEsol, corrected for its size, and set against HSE06's band edges", "program": "VASP 6.6.1, with our DFT code for the band edges and the permittivity, and pydefect 0.10.1 for the correction"}, "notes": ["Charges from +1 to −1 were calculated, in a supercell of 96 atoms whose images lie 10.3 Å apart. There, at one mean-value k-point, away from Γ, VASP relaxed ten defect structures with PBEsol, and then, with r²SCAN, the best at each charge that the defect held. A relaxation stops, often at its first step in the second functional, once it is predicted to gain under 4 meV more in the first or 8 meV in the second, and that gain is counted. One that runs out of steps may have up to 50 meV left. The size correction (after Kumagai and Oba) uses a static permittivity of 8.1 to 12.3 by axis.", "The remaining notes are on the crystal's structure and ground state.", "r²SCAN binds monovalent Cu in oxides too weakly against divalent Cu and the metal, by about 0.1 eV for each Cu atom in our test against measurement. So it makes Cu₂O unstable against CuO and Cu, though the real one is stable.", "r²SCAN puts Cu's and Ag's filled d levels too high, so such a compound's gap is typically 0.8 to 1.5 eV too narrow, and can close."], "caution": "Some of these results are doubtful; see the notes after them.", "values": {"host_band_gap_eV": 1.49, "stable_charges": [0, -1], "transition_levels": [{"charges": "0/-1", "above_valence_band_eV": 0.06, "below_conduction_band_eV": 1.43, "kind": "shallow acceptor"}], "formation_energy_with_fermi_level_at_valence_band_top_eV": {"0": 0.91, "-1": 0.97}, "formation_energy_with_fermi_level_in_mid_gap_eV": 0.23, "growth_for_these_energies": {"favours_the_defect": "most", "chemical_potentials_from_elements_at_0_K_eV": {"Cu": -0.44}, "in_equilibrium_with": ["the phases into which the crystal would decompose, in its place", "O₂ gas at 1000 K and 1 bar", "solid CuO from the Materials Project"]}, "opposite_growth": {"chemical_potentials_from_elements_at_0_K_eV": {"Cu": -0.14}, "in_equilibrium_with": ["the phases into which the crystal would decompose, in its place", "elemental Au", "solid CuAu₂ from Alexandria"], "adds_to_formation_energy_eV": 0.3}}, "structure": {"cell": {"a": 2.986, "c": 11.879}, "sites": [["Cu", "1a", 0, 0, 0], ["Au", "1d", "1/3", "2/3", 0.5], ["Ga", "2i", "2/3", "1/3", 0.2402], ["O", "2g", 0, 0, 0.1556], ["O", "2h", "1/3", "2/3", 0.3236]], "relaxed_in": "r²SCAN", "starting_structure": "a calculated one from the Open Quantum Materials Database"}, "ground_state": {"method": "r²SCAN", "program": "our DFT code", "energy_above_hull_meV_per_atom": 77, "magnetic_order": "none"}, "notes_on_the_results": {"notes": ["Aligned by the mean electrostatic potential, HSE06's valence-band top lies 0.51 eV below r²SCAN's, and its conduction-band bottom 0.31 eV above r²SCAN's, whose gap is 0.67 eV with the supercell's settings. These values leave out spin–orbit coupling, which narrows the ground state's gap by 0.09 eV. Unless it is said below, a deep level stays put while those edges move, so its depth changes by that edge's shift.", "The level (0/−1) is shallow: no deeper state of its hole was found by a search that began in PBEsol, and a hydrogen-like model with a calculated band mass of 0.49 free-electron masses binds it by roughly 0.058 eV.", "At a charge of −1, its 2 nearest O (at first 1.85 Å away) move about 0.05 Å outwards.", "These energies put the crystal 77 meV per atom above its competing phases of other formulas, so it is taken as level with them, which narrows the chemical potentials' range or fixes them.", "With the Fermi level at the valence-band top, the formation energy is 5.11 eV at a charge of +1. By these runs that charge is never stable, and in a larger cell the defect may not keep it.", "O₂ is taken as no richer than at 1000 K and 1 bar, and all else is at 0 K. With the Fermi level less than 0.52 eV below the conduction-band bottom its energy is below zero, so it would form until it had pushed the Fermi level back. No growth is in equilibrium with so unstable a crystal. Its own atoms' chemical potentials are on average 0.08 eV higher than those that are used, and one element's may be many times that, which would shift the formation energies, but not the levels."], "on_the_method": {"known_error": "This sort of defect wasn't checked systematically, but donors' levels deeper than 0.1 eV were 0.4 eV from measured ones on average, and anion vacancies' 0.6 eV; formation energies were 0.5 eV off for Schottky and Frenkel pairs, nearly all in halides, and a like calculation of neutral oxygen vacancies was 0.8 eV off."}}, "run_times": {"this_property": ["Our DFT code, r²SCAN single point (8 atoms, 128 k-points): 10 s on 4 vCPUs (Intel Xeon).", "Our DFT code, HSE06 single point with band energies (8 atoms, 243 k-points, bands at 2 k-points): 48 s on 16 vCPUs (Intel Xeon).", "Our DFT code, r²SCAN single point with band energies (8 atoms, 300 k-points, bands at 4 k-points): 9 s on 4 vCPUs (Intel Xeon).", "Our DFT code, r²SCAN DFPT Γ-point phonons, permittivity and Born charges with their ground state (8 atoms, 243 k-points, further k-points of its own for the field's response): 52 s on 16 vCPUs (Intel Xeon).", "pydefect, finite-size charge corrections, 9 runs: 2 to 3 s each on 4 vCPUs (Intel Xeon), summing to 22 s.", "Its runs, timed or not, include those on the perfect crystal, and any on an element, but not those behind its hull of competing phases."]}}